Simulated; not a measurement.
{"formula": "La3Mg4Pt4", "space_group": "Immm", "property": "Bader charges", "method": {"name": "r²SCAN, with Bader's analysis of the density", "program": "our DFT code", "known_error": "In our tests on over 100 crystals, our DFT code's and VASP's mean charges of an element differed by 0.01 e in the median, and by about 0.3 e at most, in perchlorates, where our DFT code's match a calculation with all the electrons."}, "notes": ["Sites are numbered by element in the order of the structure's list, and are given only where an element's atoms differ by 0.05 e or more.", "A Bader charge is not an oxidation state: in a salt it's usually smaller, and in an alloy it also counts how the atoms share the space.", "Our own script averages the atoms' charges, and gives any maximum of the density on a bond between two like atoms of a non-metal or metalloid to those atoms.", "Electrons between the atoms, as in an electride, count as an atom's unless the density has a maximum there.", "The values leave out spin–orbit coupling."], "structure": {"cell": {"a": 4.05, "b": 8.125, "c": 15.047}, "sites": [["La", "2a", 0, 0, 0], ["La", "4j", 0.5, 0, 0.385], ["Mg", "8l", 0, 0.3099, 0.323], ["Pt", "4h", 0, 0.2157, 0.5], ["Pt", "4i", 0, 0, 0.2341]], "relaxed_in": "r²SCAN", "starting_structure": "a calculated one from the Alexandria database"}, "values": {"mean_charges_e": {"La": 1.48, "Mg": 1.47, "Pt": -2.58}, "charges_of_unlike_sites_e": {"La1": 1.57, "La2": 1.44, "Pt1": -2.12, "Pt2": -3.04}, "mean_basin_volumes_Å3": {"La": 22.4, "Mg": 7.1, "Pt": 38.0}}, "ground_state": {"method": "r²SCAN", "program": "our DFT code", "energy_above_hull_meV_per_atom": 5, "magnetic_order": "none"}, "run_times": {"this_property": ["Our DFT code, r²SCAN single point with Bader charges (11 atoms, 384 k-points): 51 s on 4 vCPUs (AMD EPYC)."]}}